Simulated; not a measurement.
{"formula": "Ca3BiP", "space_group": "Pmmn", "property": "relaxed structure and formation energy", "method": {"name": "r²SCAN+rVV10", "program": "dft"}, "notes": ["A learned potential took the relaxation's first steps, and DFT finished it. No distortion of lower symmetry was looked for, except any that an order of spins or orbitals brings, so the crystal may be unstable against one.", "The values with spin–orbit coupling rest on a further run, with no atom moved. All the others leave it out.", "The hull is built from a list of measured and predicted phases of these elements, in the same method. Most of those were relaxed by a learned potential and then loosely by DFT, which in a few left the potential's cell as it was.", "Without spin–orbit coupling, which lowers free atoms of Tl, Pb, Bi and Po, the cohesive energy is too high.", "A label such as Ca1 counts that element's sites, in the structure's order.", "The formation energy is relative to fcc Ca, rhombohedral Bi and black P (measured enthalpies usually start from red P or else from white P, which lies higher).", "Its two gaps alone don't show whether spin–orbit coupling has inverted the bands.", "Without spin–orbit coupling, the gap in r²SCAN+rVV10 of a compound of Pb, Bi or Po can be far wider than the real one, as it is in PbTe and Bi₂Te₃.", "With spin–orbit coupling a gap in r²SCAN+rVV10 is usually too narrow, unless the bands are inverted, so it needn't be nearer the real one than the gap without."], "values": {"formation_energy_eV_per_atom": -1.207, "energy_above_hull_meV_per_atom": 16, "cohesive_energy_eV_per_atom": 3.75, "band_gap_eV": 0.98, "gap_is_direct": true, "least_direct_gap_eV": 0.98, "density_g_per_cm3": 4.09, "volume_Å3_per_atom": 29.23, "magnetic_order": "none", "formation_energy_with_spin_orbit_eV_per_atom": -1.197, "band_gap_with_spin_orbit_eV": 0.65, "least_direct_gap_with_spin_orbit_eV": 0.68, "dimensions_of_bonding": 3, "is_polar": false, "nearest_neighbours_Å": {"Ca–P": 2.89, "Ca–Bi": 3.07}, "neighbours": {"Ca1": "1 P at 2.89 Å and 4 Bi (2 at 3.07 and 2 at 3.63 Å)", "Ca2": "3 P (1 at 2.92 and 2 at 2.96 Å) and 2 Bi at 3.33 Å", "Bi": "8 Ca (2 at 3.07, 4 at 3.33 and 2 at 3.63 Å)", "P": "7 Ca (1 at 2.89, 2 at 2.92 and 4 at 2.96 Å)"}, "shortest_distances_of_other_pairs_Å": {"Ca–Ca": 3.45}, "lowest_mixture_of_other_formulas": null, "energy_above_that_mixture_meV_per_atom": null}, "structure": {"origin_choice": 2, "cell": {"a": 4.54, "b": 7.121, "c": 9.041}, "sites": [["Ca", "2a", 0.25, 0.25, 0.0764], ["Ca", "4e", 0.25, 0.0077, 0.6569], ["Bi", "2b", 0.25, 0.75, 0.1525], ["P", "2a", 0.25, 0.25, 0.3957]], "relaxed_in": "r²SCAN+rVV10", "before_relaxation": {"source": "a calculated one from the Alexandria database", "space_group": "Pmmn", "origin_choice": 2, "cell": {"a": 4.59, "b": 7.177, "c": 9.073}, "sites": [["Ca", "2a", 0.25, 0.25, 0.0771], ["Ca", "4e", 0.25, 0.0063, 0.6565], ["Bi", "2b", 0.25, 0.75, 0.1531], ["P", "2a", 0.25, 0.25, 0.396]]}}, "notes_on_the_results": {"notes": ["Through its 1 P, Ca1 shares corners with 6 Ca (Ca–P–Ca 81 to 144°). Through its 3 P, Ca2 shares edges with 3 Ca, and corners with 12 Ca (Ca–P–Ca 72 to 161°). That count leaves out Bi.", "The crystal lies 16 meV per atom above another structure of this formula, one from OQMD in space group Pnma. That structure has a formation energy of −1.223 eV per atom and 30.9 Å³ per atom, and is listed with 20 atoms in its primitive cell. On its own mesh of k-points, that structure's gap is 1.4 eV in r²SCAN+rVV10.", "No moments survive from a start with parallel spins.", "The band gap is direct, at Γ."], "on_the_method": {"known_error": "On compounds with a large volume per atom in our tests, it missed measured formation enthalpies by 0.06 eV per atom and volumes by 1.7% on average. Its competing phases and elements may have used any of our builds. Put on one zero, their energies agreed within 0.13 meV per atom in nine of ten, but about one magnetic run in fifty ended in another state."}}, "run_times": {"relaxation_and_ground_state": ["The learned potential PET-MAD, first guess at the structure, which DFT may not use (10 atoms): 12 s on 4 vCPUs (AMD EPYC).", "r²SCAN+rVV10 single point, 3 runs (10 atoms): from 9 s (54 k-points) to 14 s (36 k-points, spin-polarised) on 4 vCPUs (AMD EPYC), summing to 35 s.", "r²SCAN+rVV10 relaxation (10 atoms, 60 k-points, 5 steps): 9 s on 16 vCPUs (AMD EPYC).", "r²SCAN+rVV10 single point with band energies (10 atoms, 90 k-points, bands at 104 k-points): 8 s on 16 vCPUs (AMD EPYC).", "r²SCAN+rVV10 single point with band energies (10 atoms, 90 k-points, bands at 15 k-points): 14 s on 4 vCPUs (AMD EPYC).", "r²SCAN+rVV10+SOC single point with band energies, 2 runs (10 atoms, 54 k-points): 9 s (with a search for the band edges over many further k-points) and 11 s (bands at 13 k-points) on 16 vCPUs (AMD EPYC).", "Together these used 14 vCPU-minutes."]}}